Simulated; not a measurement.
{"formula": "ZnGeO3", "space_group": "R3c", "property": "lattice thermal conductivity", "of": {"temperature_K": 600}, "method": {"name": "the phonons' Boltzmann equation with three-phonon, four-phonon and isotope scattering, and wave-like tunnelling between branches, on forces from r²SCAN", "program": "The DFT code, phono3py 4.13 and FourPhonon 1.3, with our own scripts for the force constants", "known_error": "In our test of r²SCAN near 300 K on 7 crystals with such strongly damped phonons, it was typically a factor of 1.4 from the measured value, and mostly too low."}, "notes": ["The crystal is taken as perfectly ordered, and any mixing of its elements on one kind of site, as in a solid solution, would usually lower the conductivity, and greatly if their masses differ widely.", "The conductivity is a mean over directions, for the perfect lattice as it is at 0 K, whether or not that survives to this temperature.", "The force constants were fitted to the forces in 142 randomly displaced supercells, with Born charges found by perturbation theory with r²SCAN.", "The strongest bonds set the cubic forces' share, which says little of a loosely held atom.", "The carriers' medians are weighted by the heat that each mode carries, and that of the free path needn't be the product of the other two. These medians follow whichever modes still carry the heat, so more scattering can raise them.", "Branches are counted from the lowest at each wavevector.", "The phonons' mesh has 1,089 wavevectors, and a listed mode's share of the heat is that of all its equivalent wavevectors together. The modes nearest Γ also stand for the longer waves that the mesh misses, so their shares, and those of the lowest frequencies, depend on the mesh.", "Tunnelling between branches is in the conductivity, and is left out of the shares of the heat and of the medians. Tunnelling isn't calculated again for any figure in grains, with one isotope or without four-phonon scattering.", "The grains' walls are taken to scatter every phonon.", "Wavevectors q are in the reciprocal axes of the conventional cell.", "The remaining notes are on the crystal's structure and ground state.", "The gap of an oxide of Zn, Cd, In or tetravalent Sn in r²SCAN is often half the real one."], "caution": "Some of these results are doubtful; see the notes after them.", "structure": {"cell": {"a": 5.016, "c": 13.051}, "sites": [["Zn", "6a", 0, 0, 0], ["Ge", "6a", 0, 0, 0.2238], ["O", "18b", 0.0542, 0.345, 0.2967]], "relaxed_in": "r²SCAN", "starting_structure": "a calculated one from the Open Quantum Materials Database"}, "values": {"conductivity_W_per_m_K": 5.1, "conductivity_by_axis_W_per_m_K": {"a": 5.0, "b": 5.0, "c": 5.2}, "isotopically_pure_conductivity_W_per_m_K": 5.1, "conductivity_in_100_nm_grains_W_per_m_K": 3.9, "lattice_thermal_diffusivity_mm2_per_s": 1.3, "isochoric_heat_capacity_MJ_per_m3_K": 4.02, "heat_carriers": {"median_free_path_nm": 19, "median_speed_km_per_s": 3.8, "median_lifetime_ps": 4.7, "percent_of_heat_capacity_that_carries_half_the_heat": 0.48}, "frequency_below_which_heat_is_carried_cm-1": {"50%": 79, "90%": 288}, "percent_of_heat_by_frequency_cm-1": {"0 to 50": 21, "50 to 100": 40, "100 to 150": 14, "150 to 200": 5, "200 to 250": 7, "250 to 300": 3, "300 to 350": 3, "350 to 400": 2, "over 400": 4}, "percent_of_heat_by_branch": {"1": 16, "2": 28, "3": 27, "4": 3, "5": 1, "6": 1, "7 to 30": 22}, "modes_that_carry_the_most_heat": [{"branch": 3, "at": "q = (1/11, 0, 0)", "equivalent_wavevectors": 6, "frequency_cm-1": 56, "speed_km_per_s": 7.9, "lifetime_ps": 16, "percent_of_heat": 8.8}, {"branch": 3, "at": "q = (0, 0, 1/3)", "equivalent_wavevectors": 2, "frequency_cm-1": 62, "speed_km_per_s": 7.0, "lifetime_ps": 26, "percent_of_heat": 5.7}, {"branch": 2, "at": "q = (1/11, 0, 0)", "equivalent_wavevectors": 6, "frequency_cm-1": 30, "speed_km_per_s": 4.3, "lifetime_ps": 29, "percent_of_heat": 4.9}, {"branch": 2, "at": "q = (1/11, 0, 1/3)", "equivalent_wavevectors": 6, "frequency_cm-1": 48, "speed_km_per_s": 4.2, "lifetime_ps": 25, "percent_of_heat": 4.2}, {"branch": 2, "at": "q = (0, 1/11, 1/3)", "equivalent_wavevectors": 6, "frequency_cm-1": 47, "speed_km_per_s": 4.0, "lifetime_ps": 23, "percent_of_heat": 3.5}, {"branch": 1, "at": "q = (1/11, 0, 0)", "equivalent_wavevectors": 6, "frequency_cm-1": 28, "speed_km_per_s": 3.8, "lifetime_ps": 22, "percent_of_heat": 3.0}, {"branch": 3, "at": "q = (1/11, 0, 1/3)", "equivalent_wavevectors": 6, "frequency_cm-1": 80, "speed_km_per_s": 6.8, "lifetime_ps": 6.0, "percent_of_heat": 2.7}, {"branch": 3, "at": "q = (0, 1/11, 1/3)", "equivalent_wavevectors": 6, "frequency_cm-1": 78, "speed_km_per_s": 6.6, "lifetime_ps": 4.8, "percent_of_heat": 2.0}], "heat_capacity_weighted_anharmonic_linewidth_percent_of_frequency": 5.0, "cubic_forces_at_classical_thermal_displacements_percent_of_harmonic": 19, "four_phonon_percent_of_heat_carrying_phonons_scattering": 14, "tunnelling_percent_of_conductivity": 17}, "ground_state": {"method": "r²SCAN", "program": "dft", "energy_above_hull_meV_per_atom": 81, "magnetic_order": "none"}, "notes_on_the_results": {"notes": ["The conductivity would be 15% higher without four-phonon scattering, and unchanged in the relaxation-time approximation.", "Our own correction for the longest sound waves, which phono3py's mesh samples poorly, gives 13% of the conductivity.", "At 600 K its phonons are strongly damped. Heat then also shifts their frequencies, which is left out, and can change the value by a third or more.", "A separate calculation of its harmonic spectrum, by frozen waves, found no imaginary mode at its own wavevectors.", "The remaining notes are on the crystal's structure and ground state.", "Another structure of this formula, one from the Materials Project in space group R-3, lies 65 meV per atom below the crystal."]}, "run_times": {"this_property": ["Drawing of randomly displaced supercells: 2 s on 4 vCPUs (AMD EPYC).", "r²SCAN single point, 112 runs: from 8 s (30 atoms, 9 k-points) to 22 s (50 atoms, 9 k-points) on 4 vCPUs, summing to 29 min.", "r²SCAN single point, 34 runs (50 atoms, 12 k-points): 5 to 11 s each on 16 vCPUs (AMD EPYC), summing to 4.9 min.", "r²SCAN DFPT permittivity and Born charges with their ground state (10 atoms, 162 k-points, further k-points of its own for the field's response): 9 s on 16 vCPUs (AMD EPYC).", "phono3py and FourPhonon, phonon Boltzmann transport with three-phonon scattering and randomly sampled four-phonon processes, after a fit of force constants to given forces (10 atoms, 1,089 three-phonon q-points): 4.9 min on 16 vCPUs (AMD EPYC).", "Together these used 4.6 vCPU-hours."]}}